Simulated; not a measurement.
{"material": "ZrO2 with Ge on 3.12% of the cation sites and uncompensated vacancies on 1.56% of the O sites, stress-free", "wanted": "its permittivity, stiffness and piezoelectric constants", "series": ["ZrO2 with 1 Ge on cation sites and n uncompensated anion vacancies, in a cell of 32 formula units, stress-free: the number n changes", "Fluorite oxides with 1 Ge on cation sites and 1 uncompensated anion vacancy, in a cell of 32 formula units, stress-free: the host changes", "ZrO2 with 1 X on cation sites and 1 uncompensated anion vacancy, in a cell of 32 formula units, stress-free: the element X changes", "ZrO2 with n Ge on cation sites and 1 uncompensated anion vacancy, in a cell of 32 formula units, stress-free: the number n changes"], "method": "Plane-wave PAW DFT in our DFT code, at 0 K, in a neutral periodic cell of 32 formula units, Zr31GeO63, with a smooth cutoff centred at 570 eV (510 in HSE06). Structures were searched with the learned potential PET-MAD, and relaxed on the forces of r²SCAN+rVV10. The cations are in one fixed quasi-random arrangement. Vacancies and guest anions are on the lowest sites that a search of each stress-free phase found. The search for the tetragonal phase leans against forms in which Hf and Zr lose their eighth bond, so such a form can lie lower. The cell's edges are relaxed and its angles held, but for the monoclinic one. Values in r²SCAN, PBEsol, LDA and HSE06 are each relaxed again in that functional, on its own lattice. Gaps are between the last filled and the first empty level on four k-points that include Γ, after a search for lower electronic states. Optical permittivities and Born charges are by perturbation theory, on k-points that our DFT code refines. The ions' harmonic response, the stiffness and the Berry phases are by finite differences on the k-point (¼, ¼, ¼), and in HSE06 on those four points.", "definitions": "Permittivities are relative and at fixed strain, stiffnesses are at fixed field, and piezoelectric constants are the proper ones. All are those of one domain, with no part from moving walls, hopping defects or a change of phase. Axes 1, 2 and 3 are x, y and z, which lie along or near each cell's a, b and c. In the polar phase a is the long axis, and c points along the polarisation as counted from the fluorite structure. The tetragonal phase has a cell like the fluorite's, and its fourfold axis is that of its largest shift, which is usually a. d33f is along c, with the plane across it clamped. A mean is a third of the trace. The effective polar frequency is that at which one vibration with all the Born charges' strength would give the ions' part of the permittivity. The shifts are means along axis 3, for a field or a strain along it, and linearity is tested only there. Coordinations are Hoppe's effective ones.", "known_errors": ["Mean errors of r²SCAN+rVV10 against measurements at room temperature, with marks that were set beforehand: monoclinic and polar fluorites' static permittivity, 17% on 4 values (mark 25%); bulk yttria-stabilised zirconia's static permittivity, 21% on 4 values (mark 20%) and 44% on 1 change with doping, which misses; doped tetragonal and cubic films' static permittivity, 41% on 6 values (mark 25%), which misses; yttria-stabilised zirconia's optical permittivity, 9% on 1 value (mark 10%).", "For HfO2 and its alloys alone, the sizes were off by these amounts: static permittivity −31 to +145% (8 values).", "For ZrO2 and its alloys alone, the sizes were off by these amounts: static permittivity −11 to +27% (6 values); optical permittivity +9% (1 value).", "Laboratories differ by up to about half on these permittivities. Stiffnesses, piezoelectric constants, strained films and uncompensated vacancies weren't checked against measurements.", "Against denser k-meshes, in one or two doped cells, the semilocal permittivities, stiffnesses and e33 moved by 0.2% at most, and the shears' e by under 2%, but the one k-point splits tetragonal HfO2's two equal principal values by up to 6%.", "In 16 polar cells VASP, along our DFT code's patterns of shifts, differed on average by 2.9% in the ions' part of ε33, 3.7% in e33 and 0.6% in C33.", "In 3 doped hafnias, the standard deviation between two or three quasi-random arrangements was 0 to 2% in the monoclinic phase's mean static permittivity, 1 to 5% in the polar one's, 18 to 39% in the tetragonal one's and 7 to 43% in e33.", "In 5 doped zirconias, the standard deviation between two or three quasi-random arrangements was 0 to 1% in the monoclinic phase's mean static permittivity, 1 to 10% in the polar one's, 2 to 7% in the tetragonal one's and 3 to 32% in e33."], "phases": {"polar orthorhombic (Pca2₁)": {"mean_static_permittivity": {"r²SCAN+rVV10": 25.6, "r²SCAN": 26.1, "PBEsol": 27.9, "LDA": 26.3, "HSE06": 25.0}, "static_permittivity_11_22_33": {"r²SCAN+rVV10": [23.1, 26.4, 27.2], "r²SCAN": [22.9, 27.4, 27.9], "PBEsol": [26.0, 28.7, 28.9], "LDA": [25.0, 26.8, 27.1], "HSE06": [21.9, 26.2, 26.9]}, "mean_optical_permittivity": {"r²SCAN+rVV10": 5.09, "r²SCAN": 5.06, "PBEsol": 5.57, "LDA": 5.56, "HSE06": 4.71}, "e33_C_per_m2": {"r²SCAN+rVV10": -1.7, "r²SCAN": -1.49, "PBEsol": -1.65, "LDA": -1.8, "HSE06": -1.39}, "e31_C_per_m2": {"r²SCAN+rVV10": -1.68, "r²SCAN": -1.87, "PBEsol": -1.56, "LDA": -1.18, "HSE06": -1.92}, "e32_C_per_m2": {"r²SCAN+rVV10": -1.96, "r²SCAN": -1.91, "PBEsol": -1.87, "LDA": -1.78, "HSE06": -1.8}, "e15_C_per_m2": {"r²SCAN+rVV10": -0.39, "r²SCAN": -0.38, "PBEsol": -0.44, "LDA": -0.36, "HSE06": -0.38}, "e24_C_per_m2": {"r²SCAN+rVV10": 0.71, "r²SCAN": 0.72, "PBEsol": 0.75, "LDA": 0.76, "HSE06": 0.64}, "d33_pm_per_V": {"r²SCAN+rVV10": -3.0, "r²SCAN": -2.2, "PBEsol": -3.0, "LDA": -3.7, "HSE06": -1.8}, "d31_pm_per_V": {"r²SCAN+rVV10": -2.6, "r²SCAN": -3.8, "PBEsol": -2.3, "LDA": -0.6, "HSE06": -4.2}, "d32_pm_per_V": {"r²SCAN+rVV10": -3.6, "r²SCAN": -3.3, "PBEsol": -3.5, "LDA": -3.4, "HSE06": -2.8}, "d15_pm_per_V": {"r²SCAN+rVV10": -4.8, "r²SCAN": -5.0, "PBEsol": -5.7, "LDA": -4.1, "HSE06": -5.0}, "d24_pm_per_V": {"r²SCAN+rVV10": 8.5, "r²SCAN": 8.8, "PBEsol": 9.7, "LDA": 9.2, "HSE06": 7.5}, "d33f_pm_per_V": {"r²SCAN+rVV10": -4.88, "r²SCAN": -4.22, "PBEsol": -4.82, "LDA": -5.08, "HSE06": -3.77}, "C11_C22_C33_GPa": {"r²SCAN+rVV10": [354, 357, 348], "r²SCAN": [335, 358, 352], "PBEsol": [345, 348, 341], "LDA": [380, 365, 354], "HSE06": [333, 374, 368]}, "C23_C13_C12_GPa": {"r²SCAN+rVV10": [113, 98, 132], "r²SCAN": [114, 92, 124], "PBEsol": [114, 102, 133], "LDA": [122, 118, 152], "HSE06": [118, 91, 123]}, "C44_C55_C66_GPa": {"r²SCAN+rVV10": [84, 82, 114], "r²SCAN": [82, 77, 109], "PBEsol": [78, 78, 108], "LDA": [82, 87, 117], "HSE06": [85, 76, 110]}, "Hill_bulk_and_shear_moduli_GPa": {"r²SCAN+rVV10": [194, 102], "r²SCAN": [189, 99], "PBEsol": [192, 97], "LDA": [209, 103], "HSE06": [193, 102]}, "gap_eV": {"r²SCAN+rVV10": 2.95, "r²SCAN": 3.01, "PBEsol": 2.56, "LDA": 2.48, "HSE06": 3.78}, "lattice_constants_A": {"r²SCAN+rVV10": [5.279, 5.053, 5.095], "r²SCAN": [5.294, 5.066, 5.111], "PBEsol": [5.264, 5.044, 5.082], "LDA": [5.219, 5.009, 5.041], "HSE06": [5.277, 5.052, 5.097]}, "what_explains_them_in_r²SCAN+rVV10": {"volume_per_cation_site_A3": 33.98, "density_g_per_cm3": 5.969, "by_element": {"Ge": {"coordination": 3.4, "bond_A": 2.015, "bader_charge_e": 1.36, "mean_born_charge_e": 3.02, "shift_against_O_pm_per_MV_per_cm": 0.95, "shift_against_O_pm_per_percent_of_strain": -4.34}, "Zr": {"coordination": 6.7, "bond_A": 2.143, "bader_charge_e": 2.69, "mean_born_charge_e": 5.38, "shift_against_O_pm_per_MV_per_cm": 0.91, "shift_against_O_pm_per_percent_of_strain": -1.14}, "O": {"coordination": 3.4, "bond_A": 2.139, "bader_charge_e": -1.34, "mean_born_charge_e": -2.69}}, "largest_shear_stress_that_the_held_shape_leaves_GPa": 0.4, "anions'_mean_polar_shift_A": 0.266, "vacancies'_and_guest_anions'_sites": [{"what": "anion vacancy", "bonded_sites": ["Ge", "Zr", "Zr"], "nearest_dopant_A": 2.0}], "effective_polar_frequency_per_cm": 301, "ions'_part_of_the_permittivity_33": {"linear": 22.2, "between fields of ±1 MV/cm": 22.3}, "with_the_ions_clamped": {"e33_C_per_m2": 0.65, "C33_GPa": 412}, "ions'_part_of_e33_C_per_m2": {"linear": -2.35, "between strains of ±0.5%": -2.35}}}, "tetragonal (P4₂/nmc)": {"mean_static_permittivity": {"r²SCAN+rVV10": 44.6, "r²SCAN": 50.6, "PBEsol": 47.4, "LDA": 37.6, "HSE06": 48.1}, "static_permittivity's_principal_values": {"r²SCAN+rVV10": [19.5, 56.4, 57.9], "r²SCAN": [19.4, 65.3, 67.0], "PBEsol": [21.0, 59.9, 61.4], "LDA": [22.3, 43.9, 46.7], "HSE06": [19.9, 60.4, 64.0]}, "mean_optical_permittivity": {"r²SCAN+rVV10": 5.16, "r²SCAN": 5.12, "PBEsol": 5.65, "LDA": 5.67, "HSE06": 4.78}, "Hill_bulk_and_shear_moduli_GPa": {"r²SCAN+rVV10": [184, 62]}, "gap_eV": {"r²SCAN+rVV10": 3.15, "r²SCAN": 3.18, "PBEsol": 2.74, "LDA": 2.64, "HSE06": 3.96}, "lattice_constants_A": {"r²SCAN+rVV10": [5.197, 5.08, 5.08], "r²SCAN": [5.225, 5.091, 5.092], "PBEsol": [5.172, 5.069, 5.069], "LDA": [5.099, 5.032, 5.032], "HSE06": [5.202, 5.075, 5.075]}, "share_of_Hf_and_Zr_with_eight_bonds_of_those_that_vacancies_allow": {"r²SCAN+rVV10": 1.0, "r²SCAN": 1.0, "PBEsol": 1.0, "LDA": 1.0, "HSE06": 1.0}, "what_explains_them_in_r²SCAN+rVV10": {"volume_per_cation_site_A3": 33.53, "density_g_per_cm3": 6.049, "by_element": {"Ge": {"coordination": 3.1, "bond_A": 1.938, "bader_charge_e": 1.34, "mean_born_charge_e": 2.84, "shift_against_O_pm_per_MV_per_cm": 1.13}, "Zr": {"coordination": 6.6, "bond_A": 2.148, "bader_charge_e": 2.69, "mean_born_charge_e": 5.45, "shift_against_O_pm_per_MV_per_cm": 2.1}, "O": {"coordination": 3.3, "bond_A": 2.145, "bader_charge_e": -1.35, "mean_born_charge_e": -2.73}}, "largest_shear_stress_that_the_held_shape_leaves_GPa": 0.2, "anions'_mean_tetragonal_shift_along_a_b_c_A": [0.27, 0.04, 0.04], "vacancies'_and_guest_anions'_sites": [{"what": "anion vacancy", "bonded_sites": ["Ge", "Zr", "Zr", "Zr"], "nearest_dopant_A": 2.1}], "effective_polar_frequency_per_cm": 219, "ions'_part_of_the_permittivity_33": {"linear": 51.9, "between fields of ±1 MV/cm": 51.9}}}, "monoclinic (P2₁/c)": {"mean_static_permittivity": {"r²SCAN+rVV10": 19.7, "r²SCAN": 20.0, "PBEsol": 20.7, "LDA": 19.7, "HSE06": 19.2}, "static_permittivity's_principal_values": {"r²SCAN+rVV10": [16.4, 20.7, 22.1], "r²SCAN": [16.8, 20.9, 22.3], "PBEsol": [17.4, 21.6, 23.2], "LDA": [16.5, 20.4, 22.1], "HSE06": [16.5, 19.9, 21.2]}, "mean_optical_permittivity": {"r²SCAN+rVV10": 4.93, "r²SCAN": 4.89, "PBEsol": 5.36, "LDA": 5.36, "HSE06": 4.54}, "Hill_bulk_and_shear_moduli_GPa": {"r²SCAN+rVV10": [159, 87]}, "gap_eV": {"r²SCAN+rVV10": 2.79, "r²SCAN": 2.83, "PBEsol": 2.39, "LDA": 2.32, "HSE06": 3.57}, "lattice_constants_A": {"r²SCAN+rVV10": [5.298, 5.124, 5.238], "r²SCAN": [5.337, 5.15, 5.232], "PBEsol": [5.3, 5.125, 5.218], "LDA": [5.246, 5.083, 5.187], "HSE06": [5.328, 5.146, 5.207]}, "what_explains_them_in_r²SCAN+rVV10": {"angles_deg": [90.0, 90.0, 99.0], "volume_per_cation_site_A3": 35.11, "density_g_per_cm3": 5.777, "by_element": {"Ge": {"coordination": 3.0, "bond_A": 1.961, "bader_charge_e": 1.37, "mean_born_charge_e": 2.75, "shift_against_O_pm_per_MV_per_cm": 0.51}, "Zr": {"coordination": 6.6, "bond_A": 2.139, "bader_charge_e": 2.68, "mean_born_charge_e": 5.3, "shift_against_O_pm_per_MV_per_cm": 0.57}, "O": {"coordination": 3.4, "bond_A": 2.136, "bader_charge_e": -1.34, "mean_born_charge_e": -2.65}}, "vacancies'_and_guest_anions'_sites": [{"what": "anion vacancy", "bonded_sites": ["Ge", "Zr", "Zr"], "nearest_dopant_A": 2.1}], "effective_polar_frequency_per_cm": 348, "ions'_part_of_the_permittivity_33": {"linear": 15.6, "between fields of ±1 MV/cm": 15.6}}}}, "changes": {"from": "ZrO2 with Ge on 3.12% of the cation sites, stress-free", "the polar phase's mean static permittivity": {"r²SCAN+rVV10": 0.2, "r²SCAN": -0.3, "PBEsol": 1.2, "LDA": 1.5, "HSE06": -0.4, "methods_agree_on_the_sign": "no"}, "the polar phase's e33, in C/m²": {"r²SCAN+rVV10": 0.04, "r²SCAN": 0.09, "PBEsol": -0.02, "LDA": 0.03, "HSE06": 0.12, "methods_agree_on_the_sign": "no"}, "the polar phase's d33 with its plane clamped, in pm/V": {"r²SCAN+rVV10": -0.28, "r²SCAN": -0.08, "PBEsol": -0.36, "LDA": -0.21, "HSE06": 0.06, "methods_agree_on_the_sign": "no"}, "the tetragonal phase's mean static permittivity": {"r²SCAN+rVV10": 2.6, "r²SCAN": 2.5, "PBEsol": 3.4, "LDA": 2.9, "HSE06": 3.0, "methods_agree_on_the_sign": "yes"}, "the monoclinic phase's mean static permittivity": {"r²SCAN+rVV10": 0.0, "r²SCAN": -0.1, "PBEsol": 0.1, "LDA": 0.2, "HSE06": 0.0, "methods_agree_on_the_sign": "too close to tell"}}, "r²SCAN+rVV10_structure_of_the_polar_phase": {"cell_A": [[10.558, 0.0, 0.0], [0.0, 10.106, 0.0], [0.0, 0.0, 10.19]], "fractional_positions": {"Ge": "0.9897 0.0085 0.9661", "Zr": "0.9820 0.9893 0.5051; 0.0151 0.7594 0.7561; 0.0145 0.7597 0.2495; 0.9834 0.4853 0.0009; 0.9835 0.4967 0.5005; 0.0167 0.2640 0.7447; 0.0087 0.2609 0.2647; 0.7635 0.9903 0.7522; 0.7685 0.9882 0.2469; 0.7377 0.7600 0.0056; 0.7336 0.7592 0.5023; 0.7653 0.4914 0.7517; 0.7639 0.4921 0.2497; 0.7333 0.2548 0.0017; 0.7317 0.2558 0.4997; 0.4839 0.9892 0.0020; 0.4831 0.9898 0.5001; 0.5164 0.7583 0.7519; 0.5149 0.7581 0.2523; 0.4884 0.4921 0.0020; 0.4838 0.4918 0.4987; 0.5168 0.2589 0.7489; 0.5146 0.2561 0.2510; 0.2655 0.9889 0.7531; 0.2620 0.9867 0.2526; 0.2352 0.7567 0.0033; 0.2320 0.7583 0.5025; 0.2663 0.4950 0.7484; 0.2625 0.4896 0.2476; 0.2482 0.2588 0.9900; 0.2350 0.2563 0.4984", "O": "0.8731 0.8673 0.8857; 0.8812 0.8537 0.6318; 0.8665 0.8568 0.3823; 0.8713 0.8366 0.1366; 0.9335 0.5895 0.8235; 0.8155 0.5906 0.5709; 0.9315 0.5882 0.3204; 0.8138 0.5809 0.0661; 0.8674 0.3508 0.8743; 0.8844 0.3588 0.6239; 0.8638 0.3555 0.3766; 0.8866 0.3478 0.1263; 0.9356 0.0895 0.8035; 0.8133 0.0885 0.5692; 0.9325 0.0886 0.3209; 0.8064 0.0893 0.0707; 0.6168 0.8942 0.8773; 0.6324 0.8946 0.6262; 0.6149 0.8920 0.3761; 0.6301 0.8945 0.1261; 0.6873 0.6632 0.8182; 0.5648 0.6593 0.5706; 0.6818 0.6573 0.3223; 0.5683 0.6587 0.0725; 0.6166 0.3953 0.8742; 0.6347 0.3932 0.6247; 0.6139 0.3925 0.3750; 0.6345 0.3912 0.1259; 0.6825 0.1596 0.8186; 0.5640 0.1589 0.5701; 0.6810 0.1576 0.3202; 0.5583 0.1611 0.0681; 0.3673 0.8550 0.8767; 0.3830 0.8563 0.6272; 0.3649 0.8526 0.3768; 0.3867 0.8554 0.1258; 0.4347 0.5911 0.8218; 0.3170 0.5912 0.5716; 0.4306 0.5872 0.3176; 0.3160 0.5855 0.0701; 0.3696 0.3583 0.8717; 0.3848 0.3557 0.6228; 0.3624 0.3551 0.3720; 0.3862 0.3552 0.1223; 0.4295 0.0937 0.8238; 0.3142 0.0891 0.5708; 0.4306 0.0886 0.3207; 0.3030 0.0864 0.0692; 0.1184 0.8935 0.8778; 0.1314 0.8952 0.6284; 0.1144 0.8931 0.3801; 0.1449 0.8725 0.1373; 0.1834 0.6604 0.8204; 0.0653 0.6604 0.5758; 0.1815 0.6524 0.3289; 0.0706 0.6439 0.0772; 0.1193 0.3947 0.8740; 0.1361 0.3944 0.6233; 0.1134 0.3943 0.3749; 0.1319 0.3601 0.1219; 0.1801 0.1590 0.8211; 0.0642 0.1636 0.5635; 0.1782 0.1572 0.3160"}}, "run_times": ["one phase's search with PET-MAD, and its r²SCAN+rVV10 relaxations in our DFT code, 3 runs (96 atoms): 170 to 213 s each on 4 vCPUs (AMD EPYC).", "one phase's search with PET-MAD, and its r²SCAN+rVV10 relaxations in our DFT code, 3 runs (96 atoms): 136 to 221 s each on 8 vCPUs (AMD EPYC).", "r²SCAN+rVV10 single points in our DFT code with a vacancy on each distinct site, and relaxations with steps from PET-MAD, 3 runs (95 atoms): 996 to 1,859 s each on 8 vCPUs (AMD EPYC).", "r²SCAN+rVV10 relaxations and responses to fields and strains, for 3 phases, in our DFT code (95 atoms): 3,206 s on 16 vCPUs (AMD EPYC).", "the phases relaxed again in r²SCAN, in our DFT code, with steps from PET-MAD (95 atoms): 192 s on 8 vCPUs (AMD EPYC).", "r²SCAN relaxations and responses to fields and strains, for 3 phases, in our DFT code (95 atoms): 1,485 s on 16 vCPUs (AMD EPYC).", "the phases relaxed again in PBEsol, in our DFT code, with steps from PET-MAD (95 atoms): 147 s on 8 vCPUs (AMD EPYC).", "PBEsol relaxations and responses to fields and strains, for 3 phases, in our DFT code (95 atoms): 1,024 s on 16 vCPUs (AMD EPYC).", "the phases relaxed again in LDA, in our DFT code, with steps from PET-MAD (95 atoms): 135 s on 8 vCPUs (AMD EPYC).", "LDA relaxations and responses to fields and strains, for 3 phases, in our DFT code (95 atoms): 1,111 s on 16 vCPUs (AMD EPYC).", "HSE06 relaxations and responses to fields and strains, for 3 phases, in our DFT code (95 atoms): 333 s on one H200."]}